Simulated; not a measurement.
{"formula": "GaNH2", "space_group": "P3m1", "property": "spin–orbit splittings at the band edges", "method": {"name": "r²SCAN with spin–orbit coupling", "program": "dft", "known_error": "In our tests on 11 semiconductors with no atom heavier than tellurium, r²SCAN's split-off energies were typically 5% under the measured ones (in Carrier and Wei, arXiv:cond-mat/0403409), while its gaps are usually too narrow, and its spin splittings have had only one test against measurement (Sakano et al., arXiv:1205.3005)."}, "notes": ["The bands, and so the gap, were made self-consistent with spin–orbit coupling, with no atom moved.", "The remaining notes are on the crystal's structure and ground state.", "The gap in r²SCAN+rVV10 is typically 20 to 30% too narrow, by our tests."], "structure": {"cell": {"a": 3.183, "c": 4.639}, "sites": [["Ga", "1a", 0, 0, 0], ["N", "1b", "1/3", "2/3", 0.1388], ["H", "1a", 0, 0, 0.6624], ["H", "1b", "1/3", "2/3", 0.359]], "relaxed_in": "r²SCAN+rVV10", "starting_structure": "a calculated one from the Alexandria database"}, "values": {"r²SCAN_gap_without_the_coupling_eV": 3.96, "r²SCAN_gap_with_the_coupling_eV": 3.95, "valence_top_at": "A", "conduction_bottom_at": "A", "valence_spin_splitting_meV": 0, "valence_spin_splitting_coefficient_α_eV_Å": "under 0.05", "conduction_spin_splitting_meV": 0, "conduction_spin_splitting_coefficient_α_eV_Å": "under 0.05"}, "ground_state": {"method": "r²SCAN+rVV10", "program": "dft", "energy_above_hull_meV_per_atom": 0, "magnetic_order": "none"}, "notes_on_the_results": {"notes": ["Without the coupling, neither edge is a threefold level that lies clear of the other bands, so no split-off energy is given.", "Spins at the valence edge: the band's two branches lie within 1 meV of each other. Near A they have no splitting that is linear in k, or one with a coefficient under 0.05 eV Å.", "Spins at the conduction edge: the band's two branches lie within 1 meV of each other. Near A they have no splitting that is linear in k, or one with a coefficient under 0.05 eV Å. The fit gives about 0.010, which is too small to be resolved here."]}, "run_times": {"this_property": ["r²SCAN single point, 2 runs (4 atoms): 3 s (240 k-points) and 6 s (1,125 k-points) on 4 vCPUs (AMD EPYC).", "r²SCAN single point with band energies, 3 runs (4 atoms, 240 k-points): from 4 s (bands at 15 k-points) to 7 s (bands at 193 k-points) on 4 vCPUs, summing to 15 s.", "r²SCAN+SOC single point with band energies (4 atoms, 240 k-points, with a search for the band edges over many further k-points): 7 s on 4 vCPUs (AMD EPYC).", "Together these used 2.1 vCPU-minutes."]}}